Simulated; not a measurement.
{"series": "Hf0.5Zr0.5O2 with 1 Ge on cation sites and n uncompensated anion vacancies, in a cell of 32 formula units, stress-free", "what_changes": "the number n", "about": "These values are gathered from the members' own records, and the series may have further members that aren't given here. A pair of members is compared in the methods that have both. The methods disagree on it if two put it in opposite orders, each by more than any stated margin, and it's otherwise too close to tell if one is within that margin. Signs are counted likewise. A percentage is null where the mean size is within the margin. Agreement between methods doesn't show that they're right.", "quantities": [{"quantity": "the monoclinic (P2₁/c) phase's energy over the polar phase's, in meV per formula unit", "methods_and_checks": ["DFT, from structures that the learned potential PET-MAD proposed. Each semilocal functional has its own relaxations, and any other method is a single point on those of r²SCAN+rVV10. The nearest checks against measurements follow, for r²SCAN+rVV10. The tetragonal phase's energy over the monoclinic's at 0 K, against the heats of that change in hot HfO2 and ZrO2: 28% too high on 2 values (mark 30%); the change is 98% off. This missed our marks. Whether the dopants with which one lab found a high remanent polarisation (Y, La, Sr, Ba, Nd, Sm and Er) favour polar over monoclinic HfO2, at 6.25%, more than those with a low one (Al, Ga, In, Mg, Co and Ni): 42 of 42 pairs go the right way. This met our marks. The order within either group wasn't tested. Which way HfO2's phases move with more Y, Sr, Ba, Mg or Ce, against experiment: 5 of 6 go the right way. This met our marks. The wrong one is Mg's."], "members": [{"member": "n = 0 (Zr16Hf15GeO64)", "r²SCAN+rVV10": -35.4, "r²SCAN": -51.8, "PBEsol": -53.1, "LDA": -41.5, "HSE06": -63.0}, {"member": "n = 1 (Zr16Hf15GeO63)", "r²SCAN+rVV10": -26.3, "r²SCAN": -42.8, "PBEsol": -43.7, "LDA": -31.6, "HSE06": -53.0}, {"member": "n = 2 (Zr16Hf15GeO62)", "r²SCAN+rVV10": -39.0, "r²SCAN": -55.1, "PBEsol": -54.5, "LDA": -43.5, "HSE06": -65.9}], "agreement": {"margin": 2.0, "all methods": {"on_each_member's_sign": {"agree": 3, "disagree": 0}, "on_each_pair's_order": {"agree": 2, "disagree": 0, "too_close_to_tell": 1}}, "r²SCAN against r²SCAN+rVV10": {"on_each_member's_sign": {"agree": 3, "disagree": 0}, "on_each_pair's_order": {"agree": 3, "disagree": 0}, "mean_difference": -16.3, "mean_absolute_difference_as_percent_of_the_mean_size": 48.7, "mean_absolute_difference_in_changes_between_members_as_percent_of_their_mean_size": 3.1}, "PBEsol against r²SCAN+rVV10": {"on_each_member's_sign": {"agree": 3, "disagree": 0}, "on_each_pair's_order": {"agree": 2, "disagree": 0, "too_close_to_tell": 1}, "mean_difference": -16.9, "mean_absolute_difference_as_percent_of_the_mean_size": 50.2, "mean_absolute_difference_in_changes_between_members_as_percent_of_their_mean_size": 17.3}, "LDA against r²SCAN+rVV10": {"on_each_member's_sign": {"agree": 3, "disagree": 0}, "on_each_pair's_order": {"agree": 2, "disagree": 0, "too_close_to_tell": 1}, "mean_difference": -5.3, "mean_absolute_difference_as_percent_of_the_mean_size": 15.8, "mean_absolute_difference_in_changes_between_members_as_percent_of_their_mean_size": 12.6}, "HSE06 against r²SCAN+rVV10": {"on_each_member's_sign": {"agree": 3, "disagree": 0}, "on_each_pair's_order": {"agree": 3, "disagree": 0}, "mean_difference": -27.1, "mean_absolute_difference_as_percent_of_the_mean_size": 80.6, "mean_absolute_difference_in_changes_between_members_as_percent_of_their_mean_size": 7.1}}}, {"quantity": "the tetragonal (P4₂/nmc) phase's energy over the polar phase's, in meV per formula unit", "methods_and_checks": ["DFT, from structures that the learned potential PET-MAD proposed. Each semilocal functional has its own relaxations, and any other method is a single point on those of r²SCAN+rVV10. The nearest checks against measurements follow, for r²SCAN+rVV10. The tetragonal phase's energy over the monoclinic's at 0 K, against the heats of that change in hot HfO2 and ZrO2: 28% too high on 2 values (mark 30%); the change is 98% off. This missed our marks. Whether the dopants with which one lab found a high remanent polarisation (Y, La, Sr, Ba, Nd, Sm and Er) favour polar over monoclinic HfO2, at 6.25%, more than those with a low one (Al, Ga, In, Mg, Co and Ni): 42 of 42 pairs go the right way. This met our marks. The order within either group wasn't tested. Which way HfO2's phases move with more Y, Sr, Ba, Mg or Ce, against experiment: 5 of 6 go the right way. This met our marks. The wrong one is Mg's."], "members": [{"member": "n = 0 (Zr16Hf15GeO64)", "r²SCAN+rVV10": 21.8, "r²SCAN": 24.9, "PBEsol": 22.0, "LDA": 8.9, "HSE06": 22.5}, {"member": "n = 1 (Zr16Hf15GeO63)", "note": "Its own record lists a doubt. The cell that is listed as tetragonal is so only on average. It has distorted with the cell's own period, and only 52% of the Hf and Zr that could have eight bonds keep them. An undistorted tetragonal phase would lie higher.", "r²SCAN+rVV10": 26.4, "r²SCAN": 28.3, "PBEsol": 26.3, "LDA": 18.7, "HSE06": 26.6}, {"member": "n = 2 (Zr16Hf15GeO62)", "r²SCAN+rVV10": 25.3, "r²SCAN": 28.2, "PBEsol": 23.7, "LDA": 9.6, "HSE06": 28.7}], "agreement": {"margin": 2.0, "all methods": {"on_each_member's_sign": {"agree": 3, "disagree": 0}, "on_each_pair's_order": {"agree": 1, "disagree": 1, "too_close_to_tell": 1}}, "r²SCAN against r²SCAN+rVV10": {"on_each_member's_sign": {"agree": 3, "disagree": 0}, "on_each_pair's_order": {"agree": 2, "disagree": 0, "too_close_to_tell": 1}, "mean_difference": 2.63, "mean_absolute_difference_as_percent_of_the_mean_size": 10.7, "mean_absolute_difference_in_changes_between_members_as_percent_of_their_mean_size": 26.1}, "PBEsol against r²SCAN+rVV10": {"on_each_member's_sign": {"agree": 3, "disagree": 0}, "on_each_pair's_order": {"agree": 1, "disagree": 0, "too_close_to_tell": 2}, "mean_difference": -0.5, "mean_absolute_difference_as_percent_of_the_mean_size": 2.6, "mean_absolute_difference_in_changes_between_members_as_percent_of_their_mean_size": 39.1}, "LDA against r²SCAN+rVV10": {"on_each_member's_sign": {"agree": 3, "disagree": 0}, "on_each_pair's_order": {"agree": 1, "disagree": 0, "too_close_to_tell": 2}, "mean_difference": -12.1, "mean_absolute_difference_as_percent_of_the_mean_size": 49.4, "mean_absolute_difference_in_changes_between_members_as_percent_of_their_mean_size": 173.9}, "HSE06 against r²SCAN+rVV10": {"on_each_member's_sign": {"agree": 3, "disagree": 0}, "on_each_pair's_order": {"agree": 2, "disagree": 0, "too_close_to_tell": 1}, "mean_difference": 1.43, "mean_absolute_difference_as_percent_of_the_mean_size": 5.9, "mean_absolute_difference_in_changes_between_members_as_percent_of_their_mean_size": 69.6}}}, {"quantity": "the polar phase's gap, in eV", "methods_and_checks": ["DFT, from structures that the learned potential PET-MAD proposed. Each semilocal functional has its own relaxations, and any other method is a single point on those of r²SCAN+rVV10. The gap counts a defect's level. The nearest checks against measurements follow. The HSE06 gap, against a film of Hf0.5Zr0.5O2: 6% too high on 1 value (mark 10%). This met our marks."], "members": [{"member": "n = 0 (Zr16Hf15GeO64)", "r²SCAN+rVV10": 4.4, "r²SCAN": 4.42, "PBEsol": 3.74, "LDA": 3.76, "HSE06": 5.54}, {"member": "n = 1 (Zr16Hf15GeO63)", "r²SCAN+rVV10": 3.07, "r²SCAN": 3.12, "PBEsol": 2.67, "LDA": 2.59, "HSE06": 3.82}, {"member": "n = 2 (Zr16Hf15GeO62)", "r²SCAN+rVV10": 2.22, "r²SCAN": 2.19, "PBEsol": 1.89, "LDA": 1.87, "HSE06": 2.76}], "agreement": {"margin": 0.03, "all methods": {"on_each_member's_sign": {"agree": 3, "disagree": 0}, "on_each_pair's_order": {"agree": 3, "disagree": 0}}, "r²SCAN against r²SCAN+rVV10": {"on_each_member's_sign": {"agree": 3, "disagree": 0}, "on_each_pair's_order": {"agree": 3, "disagree": 0}, "mean_difference": 0.0133, "mean_absolute_difference_as_percent_of_the_mean_size": 1.0, "mean_absolute_difference_in_changes_between_members_as_percent_of_their_mean_size": 3.7}, "PBEsol against r²SCAN+rVV10": {"on_each_member's_sign": {"agree": 3, "disagree": 0}, "on_each_pair's_order": {"agree": 3, "disagree": 0}, "mean_difference": -0.463, "mean_absolute_difference_as_percent_of_the_mean_size": 14.3, "mean_absolute_difference_in_changes_between_members_as_percent_of_their_mean_size": 15.1}, "LDA against r²SCAN+rVV10": {"on_each_member's_sign": {"agree": 3, "disagree": 0}, "on_each_pair's_order": {"agree": 3, "disagree": 0}, "mean_difference": -0.49, "mean_absolute_difference_as_percent_of_the_mean_size": 15.2, "mean_absolute_difference_in_changes_between_members_as_percent_of_their_mean_size": 13.3}, "HSE06 against r²SCAN+rVV10": {"on_each_member's_sign": {"agree": 3, "disagree": 0}, "on_each_pair's_order": {"agree": 3, "disagree": 0}, "mean_difference": 0.81, "mean_absolute_difference_as_percent_of_the_mean_size": 25.1, "mean_absolute_difference_in_changes_between_members_as_percent_of_their_mean_size": 27.5}}}, {"quantity": "the barrier to uniform reversal by the tetragonal structure, in meV per formula unit", "methods_and_checks": ["DFT, from structures that the learned potential PET-MAD proposed. Each semilocal functional has its own relaxations, and any other method is a single point on those of r²SCAN+rVV10. A barrier is its top over the starting state, so it leaves out the larger climb from any lower structure on the way. Barriers have no measured values. The nearest checks against measurements follow, for r²SCAN+rVV10. The steepest slope of a uniform reversal's energy against its polarisation, on the route where it's least, against the coercive fields along c of (111) HfO2 films with Ce, Y or Zr: 7.7 times as large on 5 values (mark 50%). This missed our marks. Films switch by nuclei and moving walls."], "members": [{"member": "n = 0 (Zr16Hf15GeO64)", "r²SCAN+rVV10": 37.5, "r²SCAN": 35.7, "PBEsol": 37.7, "LDA": 37.1, "HSE06": 33.5}, {"member": "n = 1 (Zr16Hf15GeO63)", "r²SCAN+rVV10": 46.1, "r²SCAN": 46.2, "PBEsol": 46.8, "LDA": 45.2, "HSE06": 44.3}, {"member": "n = 2 (Zr16Hf15GeO62)", "r²SCAN+rVV10": 45.1, "r²SCAN": 48.1, "PBEsol": 43.2, "LDA": 41.0, "HSE06": 43.8}], "agreement": {"margin": 2.0, "all methods": {"on_each_member's_sign": {"agree": 3, "disagree": 0}, "on_each_pair's_order": {"agree": 2, "disagree": 0, "too_close_to_tell": 1}}, "r²SCAN against r²SCAN+rVV10": {"on_each_member's_sign": {"agree": 3, "disagree": 0}, "on_each_pair's_order": {"agree": 2, "disagree": 0, "too_close_to_tell": 1}, "mean_difference": 0.433, "mean_absolute_difference_as_percent_of_the_mean_size": 3.8, "mean_absolute_difference_in_changes_between_members_as_percent_of_their_mean_size": 55.8}, "PBEsol against r²SCAN+rVV10": {"on_each_member's_sign": {"agree": 3, "disagree": 0}, "on_each_pair's_order": {"agree": 2, "disagree": 0, "too_close_to_tell": 1}, "mean_difference": -0.333, "mean_absolute_difference_as_percent_of_the_mean_size": 2.2, "mean_absolute_difference_in_changes_between_members_as_percent_of_their_mean_size": 30.2}, "LDA against r²SCAN+rVV10": {"on_each_member's_sign": {"agree": 3, "disagree": 0}, "on_each_pair's_order": {"agree": 2, "disagree": 0, "too_close_to_tell": 1}, "mean_difference": -1.8, "mean_absolute_difference_as_percent_of_the_mean_size": 4.2, "mean_absolute_difference_in_changes_between_members_as_percent_of_their_mean_size": 43.0}, "HSE06 against r²SCAN+rVV10": {"on_each_member's_sign": {"agree": 3, "disagree": 0}, "on_each_pair's_order": {"agree": 2, "disagree": 0, "too_close_to_tell": 1}, "mean_difference": -2.37, "mean_absolute_difference_as_percent_of_the_mean_size": 5.5, "mean_absolute_difference_in_changes_between_members_as_percent_of_their_mean_size": 31.4}}}, {"quantity": "the barrier to uniform reversal across the cation planes, in meV per formula unit", "methods_and_checks": ["DFT, from structures that the learned potential PET-MAD proposed. Each semilocal functional has its own relaxations, and any other method is a single point on those of r²SCAN+rVV10. A barrier is its top over the starting state, so it leaves out the larger climb from any lower structure on the way. Barriers have no measured values. The nearest checks against measurements follow, for r²SCAN+rVV10. The steepest slope of a uniform reversal's energy against its polarisation, on the route where it's least, against the coercive fields along c of (111) HfO2 films with Ce, Y or Zr: 7.7 times as large on 5 values (mark 50%). This missed our marks. Films switch by nuclei and moving walls."], "members": [{"member": "n = 0 (Zr16Hf15GeO64)", "r²SCAN+rVV10": 150.2, "r²SCAN": 165.5, "PBEsol": 152.5, "LDA": 146.7, "HSE06": 185.7}, {"member": "n = 1 (Zr16Hf15GeO63)", "r²SCAN+rVV10": 143.7, "r²SCAN": 156.0, "PBEsol": 144.5, "LDA": 140.1, "HSE06": 173.7}, {"member": "n = 2 (Zr16Hf15GeO62)", "r²SCAN+rVV10": 133.2, "r²SCAN": 147.7, "PBEsol": 135.9, "LDA": 128.7, "HSE06": 167.7}], "agreement": {"margin": 2.0, "all methods": {"on_each_member's_sign": {"agree": 3, "disagree": 0}, "on_each_pair's_order": {"agree": 3, "disagree": 0}}, "r²SCAN against r²SCAN+rVV10": {"on_each_member's_sign": {"agree": 3, "disagree": 0}, "on_each_pair's_order": {"agree": 3, "disagree": 0}, "mean_difference": 14.0, "mean_absolute_difference_as_percent_of_the_mean_size": 9.9, "mean_absolute_difference_in_changes_between_members_as_percent_of_their_mean_size": 17.6}, "PBEsol against r²SCAN+rVV10": {"on_each_member's_sign": {"agree": 3, "disagree": 0}, "on_each_pair's_order": {"agree": 3, "disagree": 0}, "mean_difference": 1.93, "mean_absolute_difference_as_percent_of_the_mean_size": 1.4, "mean_absolute_difference_in_changes_between_members_as_percent_of_their_mean_size": 11.2}, "LDA against r²SCAN+rVV10": {"on_each_member's_sign": {"agree": 3, "disagree": 0}, "on_each_pair's_order": {"agree": 3, "disagree": 0}, "mean_difference": -3.87, "mean_absolute_difference_as_percent_of_the_mean_size": 2.7, "mean_absolute_difference_in_changes_between_members_as_percent_of_their_mean_size": 5.9}, "HSE06 against r²SCAN+rVV10": {"on_each_member's_sign": {"agree": 3, "disagree": 0}, "on_each_pair's_order": {"agree": 3, "disagree": 0}, "mean_difference": 33.3, "mean_absolute_difference_as_percent_of_the_mean_size": 23.4, "mean_absolute_difference_in_changes_between_members_as_percent_of_their_mean_size": 32.4}}}, {"quantity": "the barrier on the lowest free path found, in meV per formula unit", "methods_and_checks": ["DFT, from structures that the learned potential PET-MAD proposed. Each semilocal functional has its own relaxations, and any other method is a single point on those of r²SCAN+rVV10. A barrier is its top over the starting state, so it leaves out the larger climb from any lower structure on the way. On a free path the rows of atoms needn't reverse in step, so its barrier depends on the cell's size. The main method is r²SCAN+rVV10. The other methods have only the saddle that is highest in the main one. Barriers have no measured values. The nearest checks against measurements follow, for r²SCAN+rVV10. The steepest slope of a uniform reversal's energy against its polarisation, on the route where it's least, against the coercive fields along c of (111) HfO2 films with Ce, Y or Zr: 7.7 times as large on 5 values (mark 50%). This missed our marks. Films switch by nuclei and moving walls."], "members": [{"member": "n = 0 (Zr16Hf15GeO64)", "r²SCAN+rVV10": 32.5, "r²SCAN": 31.3, "PBEsol": 33.0, "LDA": 31.0, "HSE06": 29.3}, {"member": "n = 1 (Zr16Hf15GeO63)", "r²SCAN+rVV10": 38.3, "r²SCAN": 37.8, "PBEsol": 39.3, "LDA": 36.7, "HSE06": 37.4}, {"member": "n = 2 (Zr16Hf15GeO62)", "note": "No value, for a reason that its own record gives."}], "agreement": {"margin": 2.0, "all methods": {"on_each_member's_sign": {"agree": 2, "disagree": 0}, "on_each_pair's_order": {"agree": 1, "disagree": 0}}, "r²SCAN against r²SCAN+rVV10": {"on_each_member's_sign": {"agree": 2, "disagree": 0}, "on_each_pair's_order": {"agree": 1, "disagree": 0}, "mean_difference": -0.85, "mean_absolute_difference_as_percent_of_the_mean_size": 2.4, "mean_absolute_difference_in_changes_between_members_as_percent_of_their_mean_size": 12.1}, "PBEsol against r²SCAN+rVV10": {"on_each_member's_sign": {"agree": 2, "disagree": 0}, "on_each_pair's_order": {"agree": 1, "disagree": 0}, "mean_difference": 0.75, "mean_absolute_difference_as_percent_of_the_mean_size": 2.1, "mean_absolute_difference_in_changes_between_members_as_percent_of_their_mean_size": 8.6}, "LDA against r²SCAN+rVV10": {"on_each_member's_sign": {"agree": 2, "disagree": 0}, "on_each_pair's_order": {"agree": 1, "disagree": 0}, "mean_difference": -1.55, "mean_absolute_difference_as_percent_of_the_mean_size": 4.4, "mean_absolute_difference_in_changes_between_members_as_percent_of_their_mean_size": 1.7}, "HSE06 against r²SCAN+rVV10": {"on_each_member's_sign": {"agree": 2, "disagree": 0}, "on_each_pair's_order": {"agree": 1, "disagree": 0}, "mean_difference": -2.05, "mean_absolute_difference_as_percent_of_the_mean_size": 5.8, "mean_absolute_difference_in_changes_between_members_as_percent_of_their_mean_size": 39.7}}}, {"quantity": "the polarisation that reverses by the tetragonal structure, in μC/cm²", "methods_and_checks": ["DFT, from structures that the learned potential PET-MAD proposed. Each semilocal functional has its own relaxations, and any other method is a single point on those of r²SCAN+rVV10. The nearest checks against measurements follow, for r²SCAN+rVV10. The polarisation by the tetragonal route, against spontaneous ones inferred from Y-doped HfO2 films: 12% off on 3 values (mark 20%). This met our marks. That polarisation, against √3 times the remanent one of (111) HfO2 films with Ce, Y or Zr: 2.1 times as large on 5 values (mark 20%); the changes are 46% off; 2 of 2 go the right way. This missed our marks. A remanent value counts only the part of a film that is polar and switches."], "members": [{"member": "n = 0 (Zr16Hf15GeO64)", "r²SCAN+rVV10": 49.7, "r²SCAN": 47.5, "PBEsol": 50.5, "LDA": 53.1}, {"member": "n = 1 (Zr16Hf15GeO63)", "r²SCAN+rVV10": 48.2, "r²SCAN": 46.1, "PBEsol": 49.1, "LDA": 51.3}, {"member": "n = 2 (Zr16Hf15GeO62)", "r²SCAN+rVV10": 47.9, "r²SCAN": 46.2, "PBEsol": 49.2, "LDA": 51.4}], "agreement": {"margin": 0.3, "all methods": {"on_each_member's_sign": {"agree": 3, "disagree": 0}, "on_each_pair's_order": {"agree": 2, "disagree": 0, "too_close_to_tell": 1}}, "r²SCAN against r²SCAN+rVV10": {"on_each_member's_sign": {"agree": 3, "disagree": 0}, "on_each_pair's_order": {"agree": 2, "disagree": 0, "too_close_to_tell": 1}, "mean_difference": -2.0, "mean_absolute_difference_as_percent_of_the_mean_size": 4.1, "mean_absolute_difference_in_changes_between_members_as_percent_of_their_mean_size": 27.8}, "PBEsol against r²SCAN+rVV10": {"on_each_member's_sign": {"agree": 3, "disagree": 0}, "on_each_pair's_order": {"agree": 2, "disagree": 0, "too_close_to_tell": 1}, "mean_difference": 1.0, "mean_absolute_difference_as_percent_of_the_mean_size": 2.1, "mean_absolute_difference_in_changes_between_members_as_percent_of_their_mean_size": 27.8}, "LDA against r²SCAN+rVV10": {"on_each_member's_sign": {"agree": 3, "disagree": 0}, "on_each_pair's_order": {"agree": 2, "disagree": 0, "too_close_to_tell": 1}, "mean_difference": 3.33, "mean_absolute_difference_as_percent_of_the_mean_size": 6.9, "mean_absolute_difference_in_changes_between_members_as_percent_of_their_mean_size": 22.2}}}, {"quantity": "the polarisation that reverses across the cation planes, in μC/cm²", "methods_and_checks": ["DFT, from structures that the learned potential PET-MAD proposed. Each semilocal functional has its own relaxations, and any other method is a single point on those of r²SCAN+rVV10. The nearest checks against measurements follow, for r²SCAN+rVV10. The polarisation by the tetragonal route, against spontaneous ones inferred from Y-doped HfO2 films: 12% off on 3 values (mark 20%). This met our marks. That polarisation, against √3 times the remanent one of (111) HfO2 films with Ce, Y or Zr: 2.1 times as large on 5 values (mark 20%); the changes are 46% off; 2 of 2 go the right way. This missed our marks. A remanent value counts only the part of a film that is polar and switches."], "members": [{"member": "n = 0 (Zr16Hf15GeO64)", "r²SCAN+rVV10": 71.5, "r²SCAN": 73.0, "PBEsol": 71.0, "LDA": 70.4}, {"member": "n = 1 (Zr16Hf15GeO63)", "r²SCAN+rVV10": 69.0, "r²SCAN": 70.5, "PBEsol": 68.3, "LDA": 68.1}, {"member": "n = 2 (Zr16Hf15GeO62)", "r²SCAN+rVV10": 66.7, "r²SCAN": 68.3, "PBEsol": 66.2, "LDA": 65.4}], "agreement": {"margin": 0.3, "all methods": {"on_each_member's_sign": {"agree": 3, "disagree": 0}, "on_each_pair's_order": {"agree": 3, "disagree": 0}}, "r²SCAN against r²SCAN+rVV10": {"on_each_member's_sign": {"agree": 3, "disagree": 0}, "on_each_pair's_order": {"agree": 3, "disagree": 0}, "mean_difference": 1.53, "mean_absolute_difference_as_percent_of_the_mean_size": 2.2, "mean_absolute_difference_in_changes_between_members_as_percent_of_their_mean_size": 2.1}, "PBEsol against r²SCAN+rVV10": {"on_each_member's_sign": {"agree": 3, "disagree": 0}, "on_each_pair's_order": {"agree": 3, "disagree": 0}, "mean_difference": -0.567, "mean_absolute_difference_as_percent_of_the_mean_size": 0.8, "mean_absolute_difference_in_changes_between_members_as_percent_of_their_mean_size": 4.2}, "LDA against r²SCAN+rVV10": {"on_each_member's_sign": {"agree": 3, "disagree": 0}, "on_each_pair's_order": {"agree": 3, "disagree": 0}, "mean_difference": -1.1, "mean_absolute_difference_as_percent_of_the_mean_size": 1.6, "mean_absolute_difference_in_changes_between_members_as_percent_of_their_mean_size": 8.3}}}]}